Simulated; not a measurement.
{"material": "Ge/Hg₀.₀₆₂₅Mg₀.₉₃₇₅S₀.₅₆₂₅Se₀.₄₃₇₅ on Ge(110)", "family": "junctions between semiconductors of different families", "design": {"substrate": "Ge", "face": "110", "first": "Ge", "second": "Hg0.0625Mg0.9375S0.5625Se0.4375"}, "junction": "Ge/Hg₀.₀₆₂₅Mg₀.₉₃₇₅S₀.₅₆₂₅Se₀.₄₃₇₅ on Ge(110)", "substrate": "Ge", "face": "110", "method": "VASP. Each layer is strained to the substrate's lattice and relaxed in r²SCAN+rVV10. Its band edges are HSE06's, plus the shift that spin–orbit coupling gives the valence edge in r²SCAN. A superlattice of the two, relaxed in r²SCAN, lines them up. An alloy's conduction edge is the centre of its lowest unfolded valley. Its valence edge comes from the centre of its cell's three top levels, split again by the standard three-band formula, with its parents' calculated splitting under this strain and the cell's own strength of spin–orbit coupling.", "check_against_measurements": {"summary": "Against 14 measured junctions between families, the barrier for holes missed by 0.38 eV on average and by up to 0.75. Ten have germanium or its tin alloy as one side, six of them from one laboratory, and all ten steps came out too large in size. Only two join a III–V to a II–VI, and both came out about 0.2 eV too small. The other two, with silicon and copper chloride, came out 0.6 eV too small, and silicon-rich layers were left out of these rules after that was seen. Ten were measured on (001), where the offset depends on the interface's make-up, and all were calculated on (110). Barriers for electrons missed by 0.34 on average, their changes were no better than predicting none, and the gaps weren't scored.", "properties": {"barrier for holes": {"bar": "missed, with values 0.38 eV off on average against a bar of 0.34, though its error in a change is 0.17 where predicting no change has 0.49", "least_change_taken_as_resolved": "0.65 eV"}}, "failed": {"barrier for electrons": "an error in a change of 0.34 eV, against a bar of 0.17 and 0.33 for predicting no change"}}, "limits": "The atoms are at rest and the interfaces abrupt. Each layer is taken as coherent and uniform, whether or not it could be grown so. This method's gaps are mostly too small, by up to about 0.3 eV in cubic III–V compounds, 0.5 in cubic II–VI ones and 0.9 in ZnO, so it can close a narrow gap that is really open. Real interfaces between families mix and dope each other, which is left out. Against the centre of the top levels in cells of 256 atoms, in r²SCAN without spin–orbit coupling, an alloy's valence edge was mostly within 0.04 eV, but up to 0.12 too low in alloys of very unlike anions, whose highest, partly localised level lay up to 0.18 above it. The small cell also mixes the valleys, so the conduction edge can lie 0.3 eV above the cell's lowest level, and is then uncertain by about 0.1.", "definition": "A barrier is the step in energy that a carrier meets in passing from the first layer into the second, as the mean of the superlattice's two interfaces. For electrons it is the second layer's conduction edge less the first's, and for holes the first layer's valence edge less the second's.", "barriers_eV": {"HSE06": {"electrons": 0.22, "holes": 2.364}, "HSE06 with spin–orbit coupling": {"electrons": 0.22, "holes": 2.411}}, "alignment_as_calculated": "of type I, with both carriers in the first layer, though its smaller barrier is near enough to zero for the method's error to change the type", "first_layer": {"material": "Ge", "cell": "four atoms", "unstrained_a_by_Vegards_law_A": 5.65, "mean_strain_in_plane_percent": 0.0, "strain_along_growth_axis_percent": -0.0, "mean_tensile_stress_in_plane_GPa": -0.1, "mean_bond_lengths_A": {"Ge–Ge": 2.447}, "band_gap_eV": {"HSE06": 0.812, "HSE06 with spin–orbit coupling": 0.716}, "HSE06_valleys_above_conduction_edge_eV": {"L": [-0.0, -0.0, 0.0, 0.0], "Γ": [0.09], "Δ": [0.24, 0.24, 0.24], "X": [0.44, 0.44, 0.44]}, "r2SCAN_splitting_of_top_two_valence_bands_eV": 0.0, "structure_before_relaxing": {"cell_A": [[3.995, 0.0, 0.0], [0.0, 5.65, 0.0], [0.0, 0.0, 3.995]], "symbols": ["Ge", "Ge", "Ge", "Ge"], "positions_A": [[0.0, 0.0, 0.999], [0.0, 1.412, 2.996], [1.998, 2.825, 2.996], [1.998, 4.238, 0.999]]}, "structure_after_relaxing": {"cell_A": [[3.995, 0.0, 0.0], [0.0, 5.65, 0.0], [0.0, 0.0, 3.995]], "symbols": ["Ge", "Ge", "Ge", "Ge"], "positions_A": [[0.0, 0.0, 0.999], [0.0, 1.412, 2.996], [1.998, 2.825, 2.996], [1.998, 4.238, 0.999]]}}, "second_layer": {"material": "Hg0.0625Mg0.9375S0.5625Se0.4375", "cell": "one special quasirandom structure of 32 atoms", "unstrained_a_by_Vegards_law_A": 5.788, "mean_strain_in_plane_percent": -2.38, "strain_along_growth_axis_percent": 2.29, "mean_tensile_stress_in_plane_GPa": -2.0, "mean_bond_lengths_A": {"Hg–S": 2.553, "Hg–Se": 2.643, "Mg–S": 2.438, "Mg–Se": 2.538}, "band_gap_eV": {"HSE06": 3.396, "HSE06 with spin–orbit coupling": 3.347}, "HSE06_valleys_above_conduction_edge_eV": {"Γ": [0.0], "X": [0.75, 0.75, 0.62], "Δ": [0.93, 0.93, 0.83], "L": [1.94, 1.93, 1.64, 1.66]}, "splitting_of_top_two_valence_bands_from_its_parents_under_this_strain_eV": 0.127, "small_cells_own_highest_level_above_the_valence_edge_eV": 0.181, "structure_before_relaxing": {"cell_A": [[7.99, 0.0, 0.0], [0.0, 11.3, 0.0], [0.0, 0.0, 8.305]], "symbols": ["Hg", "S", "Mg", "S", "Mg", "S", "Mg", "S", "Mg", "S", "Mg", "Se", "Mg", "S", "Mg", "S", "Mg", "Se", "Mg", "Se", "Mg", "S", "Mg", "S", "Mg", "Se", "Mg", "Se", "Mg", "Se", "Mg", "Se"], "positions_A": [[0.0, 0.0, 1.038], [0.0, 1.412, 3.114], [1.998, 2.825, 3.114], [1.998, 4.238, 1.038], [0.0, 0.0, 5.191], [0.0, 1.412, 7.267], [1.998, 2.825, 7.267], [1.998, 4.238, 5.191], [0.0, 5.65, 1.038], [0.0, 7.062, 3.114], [1.998, 8.475, 3.114], [1.998, 9.888, 1.038], [0.0, 5.65, 5.191], [0.0, 7.062, 7.267], [1.998, 8.475, 7.267], [1.998, 9.888, 5.191], [3.995, 0.0, 1.038], [3.995, 1.412, 3.114], [5.993, 2.825, 3.114], [5.993, 4.238, 1.038], [3.995, 0.0, 5.191], [3.995, 1.412, 7.267], [5.993, 2.825, 7.267], [5.993, 4.238, 5.191], [3.995, 5.65, 1.038], [3.995, 7.062, 3.114], [5.993, 8.475, 3.114], [5.993, 9.888, 1.038], [3.995, 5.65, 5.191], [3.995, 7.062, 7.267], [5.993, 8.475, 7.267], [5.993, 9.888, 5.191]]}, "structure_after_relaxing": {"cell_A": [[7.99, 0.0, 0.0], [0.0, 11.3, 0.0], [0.0, 0.0, 8.373]], "symbols": ["Hg", "S", "Mg", "S", "Mg", "S", "Mg", "S", "Mg", "S", "Mg", "Se", "Mg", "S", "Mg", "S", "Mg", "Se", "Mg", "Se", "Mg", "S", "Mg", "S", "Mg", "Se", "Mg", "Se", "Mg", "Se", "Mg", "Se"], "positions_A": [[0.01, 0.184, 1.06], [0.027, 1.492, 3.248], [1.944, 2.959, 3.138], [1.959, 4.203, 1.033], [0.061, 0.085, 5.238], [0.032, 1.486, 7.232], [1.996, 2.905, 7.322], [1.967, 4.203, 5.243], [0.067, 5.739, 1.037], [0.028, 6.992, 3.165], [1.941, 8.503, 3.228], [2.047, 9.801, 1.037], [0.003, 5.642, 5.226], [0.021, 6.978, 7.29], [1.915, 8.492, 7.232], [1.973, 9.89, 5.241], [3.993, 0.11, 0.98], [3.963, 1.421, 3.168], [6.037, 2.866, 3.213], [6.041, 4.189, 1.037], [3.937, 0.027, 5.311], [3.966, 1.447, 7.309], [5.994, 2.803, 7.266], [6.027, 4.198, 5.255], [3.94, 5.594, 1.037], [3.971, 6.982, 3.162], [6.051, 8.421, 3.156], [5.951, 9.813, 1.033], [3.997, 5.52, 5.227], [3.957, 6.984, 7.292], [6.051, 8.394, 7.303], [6.019, 9.878, 5.244]]}}, "superlattice_before_relaxing": {"cell_A": [[7.99, 0.0, 0.0], [0.0, 11.3, 0.0], [0.0, 0.0, 32.726]], "symbols": ["Ge", "Ge", "Ge", "Ge", "Ge", "Ge", "Ge", "Ge", "Ge", "Ge", "Ge", "Ge", "Ge", "Ge", "Ge", "Ge", "Ge", "Ge", "Ge", "Ge", "Ge", "Ge", "Ge", "Ge", "Ge", "Ge", "Ge", "Ge", "Ge", "Ge", "Ge", "Ge", "Ge", "Ge", "Ge", "Ge", "Ge", "Ge", "Ge", "Ge", "Ge", "Ge", "Ge", "Ge", "Ge", "Ge", "Ge", "Ge", "Ge", "Ge", "Ge", "Ge", "Ge", "Ge", "Ge", "Ge", "Ge", "Ge", "Ge", "Ge", "Ge", "Ge", "Ge", "Ge", "Hg", "S", "Mg", "S", "Mg", "S", "Mg", "S", "Mg", "S", "Mg", "Se", "Mg", "S", "Mg", "S", "Mg", "Se", "Mg", "Se", "Mg", "S", "Mg", "S", "Mg", "Se", "Mg", "Se", "Mg", "Se", "Mg", "Se", "Hg", "S", "Mg", "S", "Mg", "S", "Mg", "S", "Mg", "S", "Mg", "Se", "Mg", "S", "Mg", "S", "Mg", "Se", "Mg", "Se", "Mg", "S", "Mg", "S", "Mg", "Se", "Mg", "Se", "Mg", "Se", "Mg", "Se"], "positions_A": [[7.99, 0.0, 0.999], [7.99, 1.412, 2.996], [1.998, 2.825, 2.996], [1.998, 4.238, 0.999], [7.99, 0.0, 4.994], [7.99, 1.412, 6.992], [1.998, 2.825, 6.992], [1.998, 4.238, 4.994], [7.99, 0.0, 8.989], [7.99, 1.412, 10.987], [1.998, 2.825, 10.987], [1.998, 4.238, 8.989], [7.99, 0.0, 12.984], [7.99, 1.412, 14.982], [1.998, 2.825, 14.982], [1.998, 4.238, 12.984], [7.99, 5.65, 0.999], [7.99, 7.062, 2.996], [1.998, 8.475, 2.996], [1.998, 9.888, 0.999], [7.99, 5.65, 4.994], [7.99, 7.062, 6.992], [1.998, 8.475, 6.992], [1.998, 9.888, 4.994], [7.99, 5.65, 8.989], [7.99, 7.062, 10.987], [1.998, 8.475, 10.987], [1.998, 9.888, 8.989], [7.99, 5.65, 12.984], [7.99, 7.062, 14.982], [1.998, 8.475, 14.982], [1.998, 9.888, 12.984], [3.995, 0.0, 0.999], [3.995, 1.412, 2.996], [5.993, 2.825, 2.996], [5.993, 4.238, 0.999], [3.995, 0.0, 4.994], [3.995, 1.412, 6.992], [5.993, 2.825, 6.992], [5.993, 4.238, 4.994], [3.995, 0.0, 8.989], [3.995, 1.412, 10.987], [5.993, 2.825, 10.987], [5.993, 4.238, 8.989], [3.995, 0.0, 12.984], [3.995, 1.412, 14.982], [5.993, 2.825, 14.982], [5.993, 4.238, 12.984], [3.995, 5.65, 0.999], [3.995, 7.062, 2.996], [5.993, 8.475, 2.996], [5.993, 9.888, 0.999], [3.995, 5.65, 4.994], [3.995, 7.062, 6.992], [5.993, 8.475, 6.992], [5.993, 9.888, 4.994], [3.995, 5.65, 8.989], [3.995, 7.062, 10.987], [5.993, 8.475, 10.987], [5.993, 9.888, 8.989], [3.995, 5.65, 12.984], [3.995, 7.062, 14.982], [5.993, 8.475, 14.982], [5.993, 9.888, 12.984], [0.01, 0.184, 17.041], [0.027, 1.492, 19.229], [1.944, 2.959, 19.119], [1.959, 4.203, 17.013], [0.061, 0.085, 21.219], [0.032, 1.486, 23.213], [1.996, 2.905, 23.303], [1.967, 4.203, 21.224], [0.067, 5.739, 17.018], [0.028, 6.992, 19.145], [1.941, 8.503, 19.209], [2.047, 9.801, 17.018], [0.003, 5.642, 21.207], [0.021, 6.978, 23.271], [1.915, 8.492, 23.213], [1.973, 9.89, 21.222], [3.993, 0.11, 16.961], [3.963, 1.421, 19.148], [6.037, 2.866, 19.194], [6.041, 4.189, 17.018], [3.937, 0.027, 21.292], [3.966, 1.447, 23.289], [5.994, 2.803, 23.246], [6.027, 4.198, 21.235], [3.94, 5.594, 17.017], [3.971, 6.982, 19.143], [6.051, 8.421, 19.137], [5.951, 9.813, 17.014], [3.997, 5.52, 21.207], [3.957, 6.984, 23.272], [6.051, 8.394, 23.284], [6.019, 9.878, 21.224], [0.01, 0.184, 25.414], [0.027, 1.492, 27.601], [1.944, 2.959, 27.492], [1.959, 4.203, 25.386], [0.061, 0.085, 29.591], [0.032, 1.486, 31.586], [1.996, 2.905, 31.676], [1.967, 4.203, 29.597], [0.067, 5.739, 25.391], [0.028, 6.992, 27.518], [1.941, 8.503, 27.582], [2.047, 9.801, 25.391], [0.003, 5.642, 29.579], [0.021, 6.978, 31.644], [1.915, 8.492, 31.586], [1.973, 9.89, 29.595], [3.993, 0.11, 25.334], [3.963, 1.421, 27.521], [6.037, 2.866, 27.567], [6.041, 4.189, 25.391], [3.937, 0.027, 29.665], [3.966, 1.447, 31.662], [5.994, 2.803, 31.619], [6.027, 4.198, 29.608], [3.94, 5.594, 25.39], [3.971, 6.982, 27.516], [6.051, 8.421, 27.51], [5.951, 9.813, 25.387], [3.997, 5.52, 29.58], [3.957, 6.984, 31.645], [6.051, 8.394, 31.656], [6.019, 9.878, 29.597]]}, "superlattice_after_relaxing": {"cell_A": [[7.99, 0.0, 0.0], [0.0, 11.3, 0.0], [0.0, 0.0, 32.726]], "symbols": ["Ge", "Ge", "Ge", "Ge", "Ge", "Ge", "Ge", "Ge", "Ge", "Ge", "Ge", "Ge", "Ge", "Ge", "Ge", "Ge", "Ge", "Ge", "Ge", "Ge", "Ge", "Ge", "Ge", "Ge", "Ge", "Ge", "Ge", "Ge", "Ge", "Ge", "Ge", "Ge", "Ge", "Ge", "Ge", "Ge", "Ge", "Ge", "Ge", "Ge", "Ge", "Ge", "Ge", "Ge", "Ge", "Ge", "Ge", "Ge", "Ge", "Ge", "Ge", "Ge", "Ge", "Ge", "Ge", "Ge", "Ge", "Ge", "Ge", "Ge", "Ge", "Ge", "Ge", "Ge", "Hg", "S", "Mg", "S", "Mg", "S", "Mg", "S", "Mg", "S", "Mg", "Se", "Mg", "S", "Mg", "S", "Mg", "Se", "Mg", "Se", "Mg", "S", "Mg", "S", "Mg", "Se", "Mg", "Se", "Mg", "Se", "Mg", "Se", "Hg", "S", "Mg", "S", "Mg", "S", "Mg", "S", "Mg", "S", "Mg", "Se", "Mg", "S", "Mg", "S", "Mg", "Se", "Mg", "Se", "Mg", "S", "Mg", "S", "Mg", "Se", "Mg", "Se", "Mg", "Se", "Mg", "Se"], "positions_A": [[7.992, 0.108, 1.082], [7.988, 1.685, 2.963], [1.993, 3.089, 2.988], [1.998, 4.323, 0.889], [7.989, 0.239, 4.947], [7.99, 1.668, 6.939], [1.996, 3.081, 6.984], [1.998, 4.49, 4.985], [7.99, 0.254, 8.934], [7.988, 1.656, 10.933], [1.998, 3.065, 10.993], [1.995, 4.488, 8.991], [7.993, 0.226, 12.91], [7.994, 1.685, 14.849], [2.057, 2.986, 14.878], [2.011, 4.535, 12.967], [7.992, 5.722, 1.065], [7.987, 7.335, 2.932], [1.997, 8.746, 2.965], [1.987, 10.004, 0.872], [7.989, 5.9, 4.936], [7.99, 7.312, 6.945], [1.997, 8.725, 6.98], [1.998, 10.13, 4.978], [7.989, 5.905, 8.952], [7.988, 7.315, 10.955], [1.995, 8.73, 10.984], [1.994, 10.141, 8.978], [7.991, 5.922, 12.964], [7.998, 7.158, 15.062], [1.998, 8.55, 14.866], [2.014, 10.146, 12.997], [3.991, 0.094, 1.055], [3.995, 1.681, 2.942], [5.994, 3.093, 2.982], [5.99, 4.325, 0.88], [3.994, 0.246, 4.94], [3.993, 1.665, 6.944], [5.992, 3.078, 6.977], [5.989, 4.489, 4.982], [3.994, 0.25, 8.945], [3.996, 1.656, 10.947], [5.991, 3.07, 10.979], [5.994, 4.488, 8.979], [3.992, 0.282, 12.966], [3.993, 1.506, 15.083], [5.933, 2.964, 14.834], [5.979, 4.534, 12.951], [3.992, 5.705, 1.127], [3.995, 7.335, 2.959], [5.991, 8.753, 2.976], [6.001, 10.009, 0.884], [3.994, 5.904, 4.954], [3.993, 7.312, 6.955], [5.991, 8.723, 6.988], [5.99, 10.131, 4.99], [3.994, 5.899, 8.95], [3.996, 7.328, 10.93], [5.994, 8.736, 10.99], [5.995, 10.142, 8.983], [3.994, 5.951, 12.931], [3.988, 7.154, 15.043], [5.993, 8.536, 14.874], [5.976, 10.144, 13.01], [0.008, 0.273, 16.883], [0.029, 1.242, 19.326], [1.936, 2.683, 19.161], [1.974, 4.031, 17.042], [0.066, -0.166, 21.28], [0.023, 1.241, 23.264], [1.998, 2.636, 23.316], [1.972, 3.957, 21.257], [0.078, 5.589, 17.132], [0.028, 6.745, 19.284], [1.93, 8.252, 19.246], [1.973, 9.662, 17.092], [0.007, 5.382, 21.313], [0.024, 6.744, 23.338], [1.929, 8.231, 23.238], [1.971, 9.637, 21.258], [3.996, -0.121, 17.117], [3.971, 1.199, 19.276], [6.057, 2.602, 19.243], [6.019, 4.055, 17.079], [3.931, -0.236, 21.367], [3.972, 1.199, 23.341], [5.991, 2.564, 23.253], [6.02, 3.967, 21.261], [3.923, 5.511, 17.043], [3.967, 6.757, 19.24], [6.06, 8.164, 19.155], [6.022, 9.664, 17.079], [3.991, 5.277, 21.28], [3.973, 6.745, 23.332], [6.06, 8.164, 23.289], [6.019, 9.635, 21.231], [0.006, -0.062, 25.461], [0.025, 1.262, 27.643], [1.951, 2.7, 27.468], [1.963, 3.954, 25.385], [0.061, -0.154, 29.621], [0.009, 1.232, 31.677], [1.993, 2.672, 31.609], [1.962, 3.97, 29.545], [0.069, 5.474, 25.427], [0.027, 6.74, 27.538], [1.938, 8.243, 27.558], [2.048, 9.563, 25.396], [0.002, 5.405, 29.604], [0.013, 6.828, 31.644], [1.915, 8.368, 31.591], [1.964, 9.659, 29.532], [3.992, -0.134, 25.377], [3.97, 1.186, 27.55], [6.037, 2.629, 27.553], [6.034, 3.948, 25.393], [3.936, -0.247, 29.658], [3.985, 1.225, 31.654], [5.996, 2.651, 31.617], [6.028, 3.973, 29.571], [3.935, 5.35, 25.439], [3.971, 6.733, 27.565], [6.054, 8.16, 27.477], [5.945, 9.573, 25.385], [3.993, 5.273, 29.631], [3.981, 6.869, 31.645], [6.073, 8.316, 31.66], [6.028, 9.652, 29.515]]}, "run_times": ["r²SCAN+rVV10 relaxation of a strained layer in VASP, 2 runs (4 to 32 atoms): 65 to 3,786 s each on 16 vCPUs (AMD EPYC, Intel Xeon).", "r²SCAN and HSE06 levels of a strained layer in VASP, 2 runs (4 to 32 atoms): 246 to 947 s each on 16 vCPUs (AMD EPYC, Intel Xeon).", "r²SCAN levels of a strained layer, without and with spin–orbit coupling, in VASP, 2 runs (4 to 32 atoms): 62 to 702 s each on 16 vCPUs (AMD EPYC, Intel Xeon).", "r²SCAN relaxation of the superlattice in VASP (128 atoms): 5,899 s on 60 vCPUs (AMD EPYC)."]}